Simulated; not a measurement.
{"step": "Al(dmap)(CH3)* → Al(CH3)* + dmap*", "abbreviations": {"dmap": "1-dimethylamino-2-propoxide, C5H12NO"}, "face": "η₂-CuAl(001)", "about": "Part of a network of reactions for the thermal atomic layer deposition of CuAl on itself. The slab was cut from the crystal at rev-vdW-DF2's lattice (a = 12.064, b = 4.085, c = 6.914 Å), and is 11.3 Å thick, with its lowest 70% of atoms held and Al and Cu outermost. That cell is monoclinic, with β = 124.9°. In rev-vdW-DF2 it had the lowest surface energy of 43 endings of 6 low-index faces that aren't polar, each in its smallest cell, at chemical potentials midway between those of the film's equilibria with its two neighbouring solids. In rev-vdW-DF2's tests of this slab with Cl, CO and an adatom, a finer k-mesh than the energies' moved an energy of adsorption by up to 0.02 eV (1.6%), a wider cell (where the site was the same) by 0.01 eV (1.1%), and more held layers by 0.05 eV (3.6%), where the percentages are of those energies' mean size. The film is taken to be this form of the crystal, though it may grow in another, or be amorphous.", "method": "Plane-wave PAW DFT in our DFT code. rev-vdW-DF2 made the structures and vibrations, from starts that learned potentials proposed, and r²SCAN+rVV10, optB88-vdW and RPBE are single points on those structures. optB88-vdW is close kin to rev-vdW-DF2, so their agreement shows little, and RPBE has no dispersion, so it binds large fragments too weakly. A star marks what is adsorbed. Each fragment is alone in its cell on a clean face, where a film that grows is crowded and rough. Energies are electronic, with no zero-point energy unless they say so. The slab is Al60Cu55, with its lowest 80 atoms held, in a cell of 1.23 nm² by 30 Å, with a dipole correction. Its k-mesh is 2×2 shifted for structures and 3×3 shifted for energies, which are extrapolated from a Gaussian smearing of 0.2 eV. Each energy had a search for lower electronic states. rev-vdW-DF2's also tested for a magnet, and the other methods have spin only where it found one. Wavenumbers are with the slab held still, so by the reduced mass the stretch of a bond to one of its atoms is too low, by up to about half where that atom is much the lighter. Reactants and products are each at their lowest found, and apart, from runs that aren't among those timed here. Atoms count as bonded within 1.22 times the sum of their covalent radii plus 0.1 Å, and hollows of different stacking aren't told apart.", "search": "The learned potential PET-MAD began 32 scans, and refined the lowest, which it also tried at 24 other places. Another learned potential climbed from 32 copies of the lowest tops. DFT tried 3 of the lowest paths, and a lower one may exist. Moves between sites and conformers are taken to be faster than the step. One calculator jumped between all these structures, which is the likely cause of any warning on its trajectory's energy.", "known_errors": ["Against 15 barriers of small molecules on Ru, Rh, Ir and NiAl, derived from measurements (three are those of functionals that match molecular beams, one of them RPBE), the mean absolute error was 0.41 eV (46% of the mean size) in rev-vdW-DF2, 0.50 (55%) in r²SCAN+rVV10, 0.35 (39%) in optB88-vdW and 0.16 (18%) in RPBE. On average rev-vdW-DF2 put the 7 from the gas 0.56 eV (77%) too low, the 5 splittings on the surface 0.29 eV (31%) too low and the 3 recombinations 0.28 eV (22%) too high. In rev-vdW-DF2, 29 differences between them of over 0.2 eV (0.87 on average) were 58% off, and 86% had the right sign. So rev-vdW-DF2 missed our pass mark (0.2 eV and 25%, with differences under 50% off and 85% right in sign). RPBE met it. Trends between faces are barely tested. No measured case had a halogen, a precursor or a large ligand, or was on Mo or a silicide.", "In all 26 whole reactions that were checked against tabulated enthalpies (of metal halides, carbonyls and RuO₄), all four methods put the way from the gaseous precursor to the film too far uphill, by a mean 1.6 to 1.9 eV a molecule (47% to 57% of the mean size). Their spread doesn't show this error, and how it's shared among the steps is unknown.", "A random 162 steps were searched again on PET-MAD alone, about three times as hard and from another seed. In rev-vdW-DF2 its top was over 0.1 eV lower (about 14% of a typical barrier) in 24, and that much higher in 11. Only 10 of the lower ones were converged saddles that lead to the products, and those were at most 0.5 eV lower.", "As a test of the program alone, VASP made r²SCAN+rVV10 single points on the same structures for 1099 steps of smaller fragments without spin. Its barriers differed from our DFT code's by a mean 0.004 eV (0.6% of their mean size), and by at most 0.03."], "outcome": "The top is a saddle that was converged on DFT's forces, with a negative curvature along its mode. DFT relaxations from its two sides gave the structures before and after it. Those could stop at 0.05 eV/Å, so either may be a shelf and no true minimum. It's the highest point of a path of several stages, not all of which DFT followed.", "top_above_the_reactants_eV": {"rev-vdW-DF2": 0.88, "r²SCAN+rVV10": 1.11, "optB88-vdW": 0.85, "RPBE": 0.87, "range": "0.26 eV, 28% of their mean size (0.26 eV without RPBE)"}, "reaction_energy_eV": {"rev-vdW-DF2": 0.34, "r²SCAN+rVV10": 0.59, "optB88-vdW": 0.33, "RPBE": 0.3, "range": "0.29 eV, 74% of their mean size (0.26 eV without RPBE)", "signs": "agree"}, "rates": {"about": "By transition-state theory, at kT/h over the highest in free energy of the top and the two sides, with no tunnelling, diffusion or count of equivalent paths. Where two fragments meet, a constant is per site, and is to be multiplied by both coverages. The adsorbate's atoms vibrate harmonically on a rigid slab, with imaginary modes and those under 50 cm⁻¹ raised to that, which understates the entropy of what is loosely bound.", "°C": [200, 300, 400], "forward": {"rev-vdW-DF2_zero_point_change_to_the_top_eV": -0.04, "rev-vdW-DF2_prefactor_over_the_top_at_300_°C_per_s": "1.2e+13", "log10_rate_constant_per_s": {"rev-vdW-DF2": [4.0, 5.7, 6.8], "r²SCAN+rVV10": [1.6, 3.7, 5.1], "optB88-vdW": [4.4, 6.0, 7.1], "RPBE": [4.2, 5.8, 6.9], "range": [2.8, 2.3, 2.0], "range_without_RPBE": [2.8, 2.3, 2.0]}}, "backward": {"rev-vdW-DF2_zero_point_change_to_the_top_eV": -0.01, "rev-vdW-DF2_prefactor_over_the_top_at_300_°C_per_s": "1.6e+12", "log10_rate_constant_per_s": {"rev-vdW-DF2": [6.6, 7.6, 8.3], "r²SCAN+rVV10": [6.7, 7.7, 8.4], "optB88-vdW": [6.8, 7.8, 8.4], "RPBE": [6.3, 7.3, 8.0], "range": [0.5, 0.5, 0.4], "range_without_RPBE": [0.2, 0.2, 0.1]}}}, "in_rev-vdW-DF2": {"apart": {"Al(dmap)(CH3)*": "Al to 2 Al; O to 1 Al", "Al(CH3)*": "Al to 3 Al and 1 Cu", "dmap*": "O to 2 Al; N to 1 Al"}, "along_the_path": {"before": {"eV_against_the_top_on_the_structures_mesh": -0.75, "parting_Al1–O12_Å": 1.89, "bonded": "Al to 3 Al and 1 Cu; O to 1 Al; N to 1 Al"}, "top": {"eV_against_the_top_on_the_structures_mesh": 0.0, "parting_Al1–O12_Å": 3.13, "bonded": "Al to 2 Al; O to 1 Al; N to 1 Al"}, "after": {"eV_against_the_top_on_the_structures_mesh": -0.3, "parting_Al1–O12_Å": 4.24, "bonded": "Al to 3 Al and 2 Cu; O to 1 Al; N to 1 Al"}}, "at_the_top": {"bonds_to_the_slab_Å": {"Al1–Al(s)": [2.55, 2.58], "O12–Al(s)": [1.76], "N16–Al(s)": [2.21]}, "own_bonds_Å": {"Al1–C2": 1.99, "C6–C10": 1.53, "C10–O12": 1.41, "C10–C13": 1.53, "C13–N16": 1.5, "N16–C17": 1.49, "N16–C21": 1.49}, "bader_charge_e": "not given, as its basins were doubtful", "work_function_eV": {"clean": 4.09, "with_it": 3.45}, "largest_move_of_a_slab_atom_Å": 0.47, "wavenumbers_cm-1": "69i 50 67 82 84 90 104 110 134 172 173 212 213 229 254 265 302 316 336 401 454 490 507 579 582 600 616 808 869 893 949 971 991 1057 1073 1080 1113 1143 1150 1159 1204 1273 1287 1329 1346 1362 1379 1394 1396 1401 1417 1426 1427 1434 1437 1446 1453 2847 2896 2907 2913 2923 2939 2972 2981 2992 2997 3005 3006 3020 3023 3024", "structure_Å": "Al1 0.00 0.00 1.85; C2 0.58 0.02 3.75; H3 0.26 0.93 4.27; H4 1.68 -0.03 3.80; H5 0.18 -0.85 4.30; C6 -3.50 0.25 4.16; H7 -2.44 0.36 4.43; H8 -4.13 0.54 5.01; H9 -3.68 -0.81 3.93; C10 -3.82 1.08 2.91; H11 -4.91 0.98 2.71; O12 -3.07 0.59 1.83; C13 -3.47 2.55 3.18; H14 -3.64 2.78 4.25; H15 -2.40 2.68 2.97; N16 -4.21 3.61 2.41; C17 -3.74 4.91 2.96; H18 -3.93 4.95 4.04; H19 -4.26 5.74 2.46; H20 -2.66 5.02 2.77; C21 -5.66 3.52 2.72; H22 -6.18 4.37 2.25; H23 -5.81 3.57 3.82; H24 -6.08 2.59 2.34; Al(s) -0.43 1.77 0.06; Al(s) -0.16 -1.99 0.21; Al(s) -3.63 0.14 0.22; Al(s) -3.89 3.74 0.23"}}, "run_times": ["a search for a fragment's poses with the learned potential PET-MAD (139 atoms): 1,414 s on 16 vCPUs (Intel Xeon).", "a search for a step's saddles with the learned potential PET-MAD (139 atoms): 2,831 s on 16 vCPUs (Intel Xeon).", "rev-vdW-DF2 search for a saddle and its ends in our DFT code, with the learned potential PET-MAD choosing the steps (139 atoms): 2,673 s on 16 vCPUs (AMD EPYC).", "rev-vdW-DF2 relaxation of a slab in our DFT code (115 atoms): 109 s on 16 vCPUs (Intel Xeon).", "rev-vdW-DF2 single point on a slab in our DFT code, with a search for lower electronic states, 3 runs (115 to 139 atoms): 36 to 562 s each on 16 vCPUs (AMD EPYC).", "r²SCAN+rVV10 single point on a slab in our DFT code, with a search for lower electronic states, 2 runs (115 to 139 atoms): 228 to 480 s each on 16 vCPUs (AMD EPYC).", "optB88-vdW single point on a slab in our DFT code, with a search for lower electronic states, 2 runs (115 to 139 atoms): 62 to 135 s each on 16 vCPUs (AMD EPYC, Intel Xeon).", "RPBE single point on a slab in our DFT code, with a search for lower electronic states, 2 runs (115 to 139 atoms): 85 to 117 s each on 16 vCPUs (AMD EPYC, Intel Xeon).", "searches for saddles and their ends with a learned potential, and not DFT (139 atoms): 32 s on one shared H100.", "rev-vdW-DF2 force constants of an adsorbate by finite differences in our DFT code, 4 runs (139 atoms): 949 to 2,561 s each on 16 vCPUs (AMD EPYC, Intel Xeon)."]}